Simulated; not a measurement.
{"formula": "CaWO4", "space_group": "I4_1/a", "property": "the elastic constants, and the bulk, shear and Young's moduli", "method": {"name": "small strains, starting from the crystal as relaxed in rVV10", "program": "VASP 6.6.1", "run_in": "rVV10", "as_run": ["VASP strained the relaxed crystal, in rVV10."], "in_general": "The cell is strained slightly along each independent direction, its atoms are relaxed, and the elastic constants are read from the stresses, in the ground state's own method and magnetic order. The moduli are Hill's means for a dense polycrystal at 0 K. They say how a perfect crystal gives at first, and nothing of when it yields or breaks. Our DFT code, VASP or ABINIT gives the forces and stresses, and our own scripts fit the constants to them. Outside our DFT code they also relax the atoms, and they correct VASP's stress for its cutoff."}, "notes": ["VASP strained the relaxed crystal, in rVV10."], "values": {"bulk_modulus_in_GPa": 84, "shear_modulus_in_GPa": 37, "Young's_modulus_in_GPa": 98}, "structure": {"origin_choice": 2, "cell": {"a": 5.278, "c": 11.414}, "sites": [["Ca", "4a", 0, 0.25, 0.125], ["W", "4b", 0, 0.25, 0.625], ["O", "16f", 0.1544, 0.0064, 0.7116]], "relaxed_in": "rVV10", "starting_structure": "a measured one from the Crystallography Open Database"}, "notes_on_the_results": {"notes": ["Elastic constants in GPa (atoms relaxed under strains of about 1%, x along a and y in the plane of a and b): C₁₁ = 149, C₁₂ = 65.5, C₁₃ = 50.5, C₃₃ = 132, C₄₄ = 33.3, C₆₆ = 40.8, C₁₆ = −16.7.", "A polycrystal, by Hill's mean: bulk modulus 84.4 GPa, shear modulus 37.4 GPa, Young's modulus 97.7 GPa, Poisson's ratio 0.31."]}, "run_times": {"this_calculation": ["The learned potential PET-OMat, finite-difference Hessian to precondition DFT's relaxation, 5 runs (12 atoms): 9 to 14 s each on 4 vCPUs (AMD EPYC), summing to 55 s.", "VASP, rVV10 relaxation in a fixed cell for the elastic constants, 5 runs (12 atoms, 128 k-points): from 2.5 min (2 steps) to 18 min (4 steps) on 16 vCPUs, summing to 41 min.", "Together these used 11 vCPU-hours."]}}